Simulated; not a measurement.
{"formula": "Cd(NH2)I", "space_group": "Pmma", "property": "spin–orbit splittings at the band edges", "method": {"name": "r²SCAN with spin–orbit coupling", "program": "dft", "known_error": "In our tests on 11 semiconductors with no atom heavier than tellurium, r²SCAN's split-off energies were typically 5% under the measured ones (in Carrier and Wei, arXiv:cond-mat/0403409), while its gaps are usually too narrow, and its spin splittings have had only one test against measurement (Sakano et al., arXiv:1205.3005)."}, "notes": ["The bands, and so the gap, were made self-consistent with spin–orbit coupling, with no atom moved.", "The crystal has an inversion, which with time reversal keeps every level twofold, so no band's spins are split.", "Coordinates of k are in the reciprocal axes of the conventional cell.", "The remaining notes are on the crystal's structure and ground state.", "The gap in r²SCAN+rVV10 is typically 20 to 30% too narrow, by our tests."], "structure": {"cell": {"a": 6.828, "b": 4.448, "c": 6.067}, "sites": [["Cd", "2a", 0, 0, 0], ["N", "2e", 0.25, 0, 0.2134], ["H", "4k", 0.25, 0.1815, 0.316], ["I", "2f", 0.25, 0.5, 0.7367]], "relaxed_in": "r²SCAN+rVV10", "starting_structure": "a calculated one, made by putting other elements into a structure from the Materials Project or the Crystallography Open Database and relaxing it with the learned potential PET-OMat"}, "values": {"r²SCAN_gap_without_the_coupling_eV": 2.81, "r²SCAN_gap_with_the_coupling_eV": 2.73, "valence_top_at": "zone-boundary point k = (0, 0, 0.5)", "conduction_bottom_at": "Γ", "valence_spin_splitting_meV": 0, "valence_spin_splitting_coefficient_α_eV_Å": 0, "conduction_spin_splitting_meV": 0, "conduction_spin_splitting_coefficient_α_eV_Å": 0}, "ground_state": {"method": "r²SCAN+rVV10", "program": "dft", "energy_above_hull_meV_per_atom": 11, "magnetic_order": "none"}, "notes_on_the_results": {"notes": ["Without the coupling, neither edge is a threefold level that lies clear of the other bands, so no split-off energy is given."]}, "run_times": {"this_property": ["r²SCAN single point, 2 runs (10 atoms): 7 s (48 k-points) and 14 s (192 k-points) on 4 vCPUs (Intel Xeon).", "r²SCAN single point with band energies, 2 runs (10 atoms, 48 k-points): 8 s (bands at 15 k-points) and 15 s (bands at 87 k-points) on 4 vCPUs (Intel Xeon).", "r²SCAN+SOC single point with band energies (10 atoms, 48 k-points, with a search for the band edges over many further k-points): 7 s on 16 vCPUs (Intel Xeon).", "Together these used 4.8 vCPU-minutes."]}}